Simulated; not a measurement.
{"formula": "MnFe3Si8", "space_group": "P4/mmm", "property": "surface energy and work function", "of": {"face": "(0 0 1)", "terminations": ["Si, with Fe at 1.38 Å, Si at 2.75 Å, Si at 5.09 Å, Fe at 6.46 Å, Si at 7.84 Å, Si at 10.19 Å and Mn at 11.58 Å beneath it as cut", "Si, with Fe at 1.37 Å, Si at 2.75 Å, Si at 5.10 Å and Mn at 6.49 Å beneath it as cut"]}, "method": {"name": "r²SCAN on a slab", "program": "dft", "known_error": "In our r²SCAN tests on four faces of Fe and Ni, work functions were 0.25 to 1.0 eV too low, and Fe's mean surface energy matched measurement; other magnets' are untested."}, "notes": ["The slab was started in the crystal's magnetic order, and no other was tried at the face.", "The surface stress is rough: in our test on one face of a metal, it went from 0.8 to 1.9 N/m with the mesh and the thickness.", "The moments are sizes, for each element's outermost atoms, however deep those lie. Each is within a sphere whose radius is about 0.4 of its atom's shortest bond, so a change in that bond at the face changes the value by that alone.", "The cut breaks 13.7 Si–Si (2.34 Å) bonds per nm², for the two new faces together.", "The slab's two sides differ, so its energy and stress are their means, and any pair of numbers is in the order of the terminations.", "The slab is bare and stoichiometric. A learned potential (PET-OMat) chose its cut and starting positions, from which r²SCAN relaxed it, with its middle held. A reconstruction may have been missed, and no other thickness was tried.", "The remaining notes are on the crystal's structure and ground state.", "r²SCAN puts the magnetic metals Cr, Fe and Co too low in energy beside many of their compounds, so one that has been made can seem unstable, most of all where that element is among its competing phases.", "r²SCAN can give a metal moments that are too large, or that the real one lacks, and can choose the wrong order."], "caution": "The crystal's structure or ground state is in some doubt; see the notes after the results.", "values": {"mean_surface_energy_J_per_m2": 2.35, "work_function_eV": [5.61, 5.6], "mean_tensile_surface_stress_averaged_over_directions_N_per_m": 3.4, "outer_atoms_move_out_from_slab_middle_A": [{"Si": 0.14}, {"Si": 0.14}], "moment_within_spheres_of_topmost_atoms_μB": [{"Mn": 0.77}, {"Mn": 0.77}], "their_moment_within_spheres_in_the_crystal_μB": [{"Mn": 0.72}, {"Mn": 0.72}]}, "structure": {"cell": {"a": 2.699, "c": 20.408}, "sites": [["Mn", "1a", 0, 0, 0], ["Fe", "1b", 0, 0, 0.5], ["Fe", "2g", 0, 0, 0.2508], ["Si", "2h", 0.5, 0.5, 0.0681], ["Si", "2h", 0.5, 0.5, 0.1831], ["Si", "2h", 0.5, 0.5, 0.318], ["Si", "2h", 0.5, 0.5, 0.4326]], "relaxed_in": "r²SCAN", "starting_structure": "a calculated one from the Materials Project", "slab": {"atoms": 12, "thickness_A": 20.4, "surface_cell": {"a": 2.7, "b": 2.7, "gamma": 90.0}}}, "ground_state": {"method": "r²SCAN", "program": "dft", "energy_above_hull_meV_per_atom": 67, "magnetic_order": "ferromagnetic", "kind_of_order_is_decided_in_this_method": false}, "notes_on_the_results": {"notes": ["Another cut of this face gives 2.09 J/m², as the mean of its two sides.", "The remaining notes are on the crystal's structure and ground state.", "The magnetic order is undecided, since the lowest states are too close to rank with confidence."]}, "run_times": {"this_property": ["The learned potential PET-OMat, first guess at the structure, which DFT may not use (12 atoms): 8 s on 4 vCPUs (AMD EPYC).", "The learned potential PET-OMat, screening and relaxations of candidate slabs, 4 runs: from 50 s (at most 96 atoms, 1 face) to 4.6 min (at most 96 atoms, 13 faces) on 16 vCPUs (AMD EPYC), summing to 7.8 min.", "r²SCAN relaxation in a fixed cell, 5 runs (spin-polarised, cell with vacuum): from 48 s (12 atoms, 196 k-points, 5 steps) to 13 min (60 atoms, 28 k-points, 11 steps) on 16 vCPUs (Intel Xeon), summing to 26 min.", "r²SCAN single point, 9 runs (spin-polarised): from 18 s to 4.7 min (both of those: 12 atoms, 1,764 k-points) on 16 vCPUs, summing to 23 min.", "Together these used 15 vCPU-hours.", "These runs were for 5 cuts of its faces together."]}}